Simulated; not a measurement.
{"formula": "SrGe2VO7", "space_group": "C2", "property": "band gap", "method": {"name": "HSE06, without phonons or spin–orbit coupling", "program": "dft", "known_error": "In our tests on seven magnetic oxides of Ti or V, HSE06's gap was 0.9 to 2.2 eV wider than the measured one."}, "notes": ["The least direct gap is taken within one spin.", "HSE06's band edges were sought on its k-mesh, at points where the ground state's bands lie at or near their edges, and where its own levels pointed to a narrower gap. So a place that symmetry doesn't fix is usually taken from those bands, and is only rough.", "Excitations within a partly filled d shell can absorb light far below this gap.", "Coordinates of k are in the reciprocal axes of the conventional cell.", "The remaining notes are on the crystal's structure and ground state.", "r²SCAN+U can choose the wrong magnetic order, or give one to a crystal that really has none.", "A U can give moments to a compound with one d electron that really has none, as it does the metal SrVO₃, and VO₂, whose ions really pair."], "structure": {"cell": {"a": 6.956, "b": 8.47, "c": 4.741, "beta": 97.71}, "sites": [["Sr", "2a", 0, 0, 0], ["Ge", "4c", 0.2227, 0.2634, 0.4343], ["V", "2a", 0, 0.5861, 0], ["O", "2b", 0, 0.1712, 0.5], ["O", "4c", 0.1229, 0.7694, 0.2512], ["O", "4c", 0.1724, 0.4335, 0.2325], ["O", "4c", 0.195, 0.6127, 0.7823]], "relaxed_in": "r²SCAN+U (U = 1 eV on V)", "starting_structure": "a calculated one from the Alexandria database"}, "values": {"band_gap_eV": 3.29, "gap_type": "indirect", "valence_top_at": "zone-boundary point k = (0, 1, 0.5)", "conduction_bottom_at": "zone-boundary point k = (0, 1, 0)", "least_direct_gap_eV": 3.35, "least_direct_gap_at": "near k = (0.72, 0.08, 0.06)", "sizes_of_the_largest_moments_within_atomic_spheres_μB": {"V": 0.8}}, "ground_state": {"method": "r²SCAN+U", "program": "dft", "energy_above_hull_meV_per_atom": 76, "band_gap_eV": 1.63, "magnetic_order": "ferromagnetic"}, "notes_on_the_results": {"notes": ["Both edges belong to the majority spin."]}, "run_times": {"this_property": ["HSE06 single point with band energies (11 atoms, 54 k-points, bands at 8 k-points, spin-polarised): 44 s on 16 vCPUs (AMD EPYC)."]}}